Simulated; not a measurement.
{"formula": "K2HgO2", "space_group": "I4/mmm", "property": "band gap", "method": {"name": "HSE06, without phonons or spin–orbit coupling, but for the values that name the coupling", "program": "dft", "known_error": "In our tests on 150 semiconductors to which it gave 1 to 4 eV, HSE06 missed the measured gap by 0.3 eV on average, and was up to about 1 eV too narrow in ionic ones."}, "notes": ["HSE06's band edges were sought on its k-mesh, at points where the ground state's bands lie at or near their edges, and where its own levels pointed to a narrower gap. So a place that symmetry doesn't fix is usually taken from those bands, and is only rough.", "The change that spin–orbit coupling makes to the gap is from HSE06 made self-consistent with it.", "In our tests on 16 gaps under 4 eV, HSE06 with the coupling was 0.2 eV narrower than measured on average, and it can be 1 eV narrower in an ionic crystal.", "Coordinates of k are in the reciprocal axes of the conventional cell."], "structure": {"cell": {"a": 3.899, "c": 13.957}, "sites": [["K", "4e", 0, 0, 0.3301], ["Hg", "2a", 0, 0, 0], ["O", "4e", 0, 0, 0.141]], "relaxed_in": "r²SCAN", "starting_structure": "a measured one from the Crystallography Open Database"}, "values": {"band_gap_eV": 3.42, "gap_type": "indirect", "valence_top_at": "Γ", "conduction_bottom_at": "near k = (0.48, 0, 0)", "least_direct_gap_eV": 3.71, "least_direct_gap_at": "near k = (0.48, 0, 0)", "band_gap_with_spin_orbit_eV": 3.35, "least_direct_gap_with_spin_orbit_eV": 3.68}, "ground_state": {"method": "r²SCAN", "program": "dft", "energy_above_hull_meV_per_atom": 0, "band_gap_eV": 2.49, "band_gap_with_spin_orbit_eV": 2.4, "magnetic_order": "none"}, "run_times": {"this_property": ["HSE06 single point with band energies, 2 runs (5 atoms): 8 s (75 k-points, bands at 1 k-point) and 13 s (147 k-points, bands at 5 k-points) on 16 vCPUs (AMD EPYC).", "HSE06+SOC single point with band energies (5 atoms, 75 k-points, bands at 1 k-point): 30 s on 16 vCPUs (AMD EPYC).", "Together these used 14 vCPU-minutes."]}}